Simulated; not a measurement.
{"kind": "the pinning of a ferroelectric domain wall by a point defect", "material": "HfO₂", "phase": "the polar orthorhombic phase (Pca2₁), with its long axis a, its polar and spacer layers of oxygen stacked along b, and its polar axis c. Its non-polar parent is taken as the cubic fluorite", "condition": "on its own relaxed lattice", "wall": "180° wall on (010), with the tetragonal pattern reversed and the polar layers in register, which is locally Pbca", "domains": "B is A under the operation (a,b,−c) about a cation's site of the cubic fluorite. The tetragonal pattern is the oxygen columns' alternating shift along a.", "route": "As the wall moves, each oxygen stays within its own tetrahedron of cations. A layer at the wall can shear into the monoclinic phase, which may be lower, and isn't counted as a form of this wall.", "defect": "a proton bound to O, with a charge of +1", "site": "at (0.25, 0.25, 0.25) of the non-polar parent's cell. The oxygen's site has 4 cation neighbours in A and 4 in B", "method": "Plane-wave PAW DFT at 0 K, with no applied field and no zero-point energy, in our DFT code, whose builds are named with the runs below. The main method is r²SCAN+rVV10, on whose forces the structures were relaxed. The periodic cell has 168 sites and two walls, and is 35 Å long. Its vectors are held at the clean cell's, midway through a step. The defect repeats every 7.3 Å along the wall, one to 53 Å², and every energy is for that area. A uniform background balances its charge, with no correction. Its images make a charged sheet, whose field can attract a wall that is more polarisable than a domain. One wall was put at 4 places, 5.0 Å apart. At each, the defect began on its own site, wherever the switching had carried that, and its diffusion wasn't searched. Deep in a domain the defect lies 10.0 Å or more from either wall. Each time DFT relaxed it, the learned potential PET-MAD then relaxed 11 shaken copies, and DFT tried the lowest other forms that it found, and those from the wall's other places, if any. PET-MAD also relaxed up to 14 starts each time with one nearby oxygen moved by about 1 Å. DFT tried up to three low forms from those, and any like forms from the other places, short of a hop, which lowered none of the structures. A wall's stated distance leaves out any slide or lean of under a fifth of a step. At its lowest place, the host's moves and any empty site count from a clean cell whose wall lies only about there, which can shift them by 0.1 Å or more. A climbing elastic band joins each place to the next. It began on the clean wall's path, and on another too where PET-MAD found a lower one from other orders of the moving rows. The values in r²SCAN, PBEsol, LDA and HSE06 are single points on the main method's structures, stretched to each one's own lattice, which tend to agree better than separate relaxations would. Our DFT code's energies are on a shifted 2×2×1 k-mesh, at a cutoff of 540 eV (510 in HSE06). Its search for lower electronic states was on for each of those points, which were closed shells, without spin.", "numerical_checks": "For 55 cases in AlN, GaN and ZnO, a cell of 1.5 or 2 times the area, with longer columns, changed 54 bindings by 0.012 eV on average (7% of their mean size, and 0.15 eV at most, though some under 0.04 eV rose by half or more), and one by 0.22 eV, or 46% (GaN's N vacancy with a charge of +3, which took another form in the wider cell). But the barrier through the defect, less the clean wall's, fell in 46 of the 47 that have one, on average by about 100% of its mean size, and in nine enough to change its sign. For three defects in PbTiO₃, at 2.25 times the area, those two changes were 27% and 87%. For six at HfO₂'s Pbca wall, at twice the area, they were 7% and 104%, and for a charged vacancy the second changed sign. At another of HfO₂'s (010) walls three bindings fell by 8 to 38%, most for a charged vacancy that had held the wall partway through a step. So barriers, and such bindings, hold only for the cell that is named. Other walls of fluorites, and the niobates, hadn't been compared so. In 16 cases VASP's bindings on the same structures differed by 4% on average. Three times as many shaken copies changed none of 15 defects in AlN, HfO₂ and PbTiO₃ by over 1 meV, but shakes can miss a lower form altogether. Only fluorites can have had such starts, and the method says if they did. ", "series": ["The 180° wall on (010), with the tetragonal pattern reversed and the polar layers in register, which is locally Pbca, moving so that each oxygen stays within its own tetrahedron of cations, in HfO₂, on its own relaxed lattice, with a defect at (0.25, 0.25, 0.25) of the non-polar parent's cell, in a supercell of 168 sites, changing the defect", "The 180° wall on (010), with the tetragonal pattern reversed and the polar layers in register, which is locally Pbca, moving so that each oxygen stays within its own tetrahedron of cations, with a proton bound to O, with a charge of +1, at (0.25, 0.25, 0.25) of the non-polar parent's cell, in a supercell of 168 sites, changing the crystal"], "lab_check": "No measured wall energy, barrier or binding energy was found for HfO₂ or ZrO₂, so these values are unchecked. Of the first twelve 180° walls calculated in Hf₀.₅Zr₀.₅O₂, the main method's lowest is the one that is locally Pbca, which is the one that has been imaged (PMC8814215). That is a weak test, since earlier calculations agree. A preprint's line scans find more La at two of HfO₂'s walls than in the domains (arXiv:2603.15041), and our mark, set beforehand, was that La paired with a vacancy binds by over 0.05 eV at more than half of the walls. It does so at four of the six that were calculated, one of them by only 0.07 eV, and the other two give no binding, since the vacancy hops. That too is weak, as it tests only a sign, and our rule for telling a hop was settled after those runs.", "doubts": ["Some of these results are doubtful; see the notes after them."], "frame": "The wall lies in the xy plane, with the domain A above it and B below, and a step moves it upwards, so that B grows. From the non-polar parent, A's cations are shifted against its anions towards +x, and B's towards −x, and at a 90° wall both towards +z as well. A row is a line of atoms along x.", "meanings": "The binding energy is how far the lowest of the wall's places lies below the defect deep in the domain that it prefers. It's about zero or negative for a defect that repels the wall. It's counted from the named site, and another may be far lower even in a domain.", "binding_energy_eV": {"r²SCAN+rVV10": 0.241, "r²SCAN": 0.247, "PBEsol": 0.258, "LDA": 0.277, "HSE06": 0.232}, "energy_deep_in_B_less_that_deep_in_A_eV": {"r²SCAN+rVV10": 0.0, "r²SCAN": 0.0, "PBEsol": 0.001, "LDA": 0.001, "HSE06": 0.0}, "clean_wall's_barrier_eV": {"r²SCAN+rVV10": 2.124, "r²SCAN": 2.063, "PBEsol": 1.937, "LDA": 1.975, "HSE06": 1.934}, "agreement": "The methods agree on the sign of the defect's binding energy to the wall, and span 16% of the largest value.", "as_the_wall_passes": {"states": ["defect deep in A", "wall 5.0 Å below the proton's anion", "top of band 1", "wall 0.0 Å above the proton's anion", "top of band 2, after a hop", "wall 5.0 Å above the proton's anion", "top of band 3", "wall 10.0 Å above the proton's anion", "defect deep in B"], "energies_eV": {"r²SCAN+rVV10": [0.0, -0.011, 1.788, -0.241, 1.428, -0.036, 2.151, -0.001, 0.0], "r²SCAN": [0.0, -0.011, 1.723, -0.247, 1.334, -0.039, 2.072, -0.002, 0.0], "PBEsol": [0.0, -0.01, 1.589, -0.258, 1.266, -0.04, 1.948, -0.001, 0.001], "LDA": [0.0, -0.01, 1.613, -0.277, 1.326, -0.04, 2.011, 0.0, 0.001], "HSE06": [0.0, -0.01, 1.561, -0.232, 1.212, -0.04, 1.957, -0.003, 0.0]}}, "in_r²SCAN+rVV10": {"clean_wall_energy_mJ_per_m2": -39, "single_domain": {"lattice_Å": {"a": 5.231, "b": 5.018, "c": 5.043}, "change_of_polarisation_as_the_wall_passes_by_Berry_phases_µC_per_cm2": 108.0}, "deep_in_A": {"a proton bound to O": {"distances_to_the_nearest_counter_ions_Å": [1.02, 1.74], "Bader_charge": 0.6}, "furthest_move_of_a_host_atom": "O, by 0.55 Å"}, "deep_in_B": {"a proton bound to O": {"distances_to_the_nearest_counter_ions_Å": [1.02, 1.74], "Bader_charge": 0.6}, "furthest_move_of_a_host_atom": "O, by 0.55 Å"}, "at_the_lowest_of_the_wall's_places": {"a proton bound to O": {"distances_to_the_nearest_counter_ions_Å": [1.03, 1.66], "Bader_charge": 0.6}, "furthest_move_of_a_host_atom": "O, by 0.44 Å"}}, "from_the_last_filled_level_to_the_first_empty_one_on_the_k-mesh_deep_in_A_deep_in_B_and_at_the_lowest_place_eV": {"about": "The charged sheet bends the bands across this cell, which can narrow these by 1 eV or more, and in a squat cell its images can widen them. So they're neither the crystal's gap nor a lone defect's level.", "r²SCAN+rVV10": [4.63, 4.64, 4.61], "HSE06": [5.71, 5.72, 5.69], "with_the_walls_and_no_defect": {"r²SCAN+rVV10": 5.1, "HSE06": 6.25}}, "structure_in_r²SCAN+rVV10": {"about": "The atoms within 3.9 Å of the defect at the lowest of the wall's places, in Å from it.", "atoms": ["H 0.000 0.000 0.000", "O -0.639 -0.533 -0.608", "O 0.877 1.076 0.902", "O 1.704 -0.900 -0.918", "Hf -2.234 0.747 0.084", "Hf 0.375 -2.369 0.056", "O -1.610 -0.138 1.801", "O -0.914 1.783 -1.378", "Hf 0.452 0.393 -2.375", "O 0.944 -1.449 1.762", "Hf 0.292 0.325 2.763", "O 1.620 1.866 -1.353", "Hf 2.877 0.671 0.024", "Hf 0.352 2.966 0.011", "O -1.565 2.495 0.969", "O -1.555 -2.778 0.975", "O -0.280 -1.405 -3.152", "O -3.289 -0.876 -0.915", "Hf -2.155 -1.966 -2.364", "O -0.907 -3.424 -1.352", "O 3.474 -0.159 1.759"]}, "notes_on_the_results": {"doubts": ["In 1 of the 9 states, which are marked below, the proton has left the named anion. Their energies include that hop, so no binding, barrier or difference between the domains is given that would rest on them.", "Beside the wall the search also found a form that is 0.76 eV under the lowest place in r²SCAN+rVV10. It isn't counted, since an atom had hopped or too much of the host had moved.", "Band 2 has more humps than its images resolve, so a lower form or path may have been missed.", "Band 2 passes a form that lies at least 442 meV below both its ends (21% of its height), which the values leave out.", "Band 2 has a well on its way. Between its images the highest climbs, upwards and downwards, are 2.11 and 2.07 eV in r²SCAN+rVV10, while the other values count only its top and its ends."]}, "run_times": ["r²SCAN+rVV10 relaxation of the unit cell in our DFT code, with starts or steps proposed by the learned potential PET-MAD, and its Berry phases (12 atoms): 73 s on 8 vCPUs (AMD EPYC).", "r²SCAN+rVV10 relaxations and elastic bands of a clean wall in our DFT code, with starts or steps proposed by the learned potential PET-MAD and a rough term for long-range fields (84 atoms): 2,185 s on 16 vCPUs (AMD EPYC).", "r²SCAN+rVV10 single points in our DFT code, with a search for lower electronic states, 3 runs (84 to 169 atoms): 265 to 4,062 s each on 16 vCPUs (AMD EPYC, Intel Xeon).", "r²SCAN+rVV10 relaxations and elastic bands of the clean wall in the defect's cell, in our DFT code, with starts or steps proposed by the learned potential PET-MAD (168 atoms): 2,914 s on 16 vCPUs (AMD EPYC).", "r²SCAN+rVV10 relaxations of the defect with the wall at one place, in our DFT code, with starts or steps proposed by the learned potential PET-MAD, 6 runs (169 atoms): 525 to 1,908 s each on 16 vCPUs (AMD EPYC 9755, Intel Xeon, Intel Xeon Platinum 8375C).", "r²SCAN+rVV10 relaxations in our DFT code, where the defect's forms at the wall's places differed, from each other's (169 atoms): 700 s on 16 vCPUs (AMD EPYC).", "a search by the learned potential PET-MAD for forms of the defect with one anion moved far, and r²SCAN+rVV10 relaxations in our DFT code of any low ones, 6 runs: 133 to 255 s each on 16 vCPUs (AMD EPYC, AMD EPYC 9755, Intel Xeon).", "r²SCAN+rVV10 elastic bands of one step of the wall, in our DFT code, with starts or steps proposed by the learned potential PET-MAD, 3 runs (169 atoms): 3,119 to 3,820 s each on 16 vCPUs (AMD EPYC, Intel Xeon).", "r²SCAN+rVV10 elastic band in our DFT code, repeated with more images, with starts or steps proposed by the learned potential PET-MAD (169 atoms): 2,059 s on 16 vCPUs (Intel Xeon).", "r²SCAN relaxation of the unit cell in our DFT code, with starts or steps proposed by the learned potential PET-MAD, and its Berry phases (12 atoms): 61 s on 8 vCPUs (AMD EPYC).", "r²SCAN single points in our DFT code, with a search for lower electronic states, 2 runs (168 to 169 atoms): 803 to 1,768 s each on 16 vCPUs (AMD EPYC, Intel Xeon).", "PBEsol relaxation of the unit cell in our DFT code, with starts or steps proposed by the learned potential PET-MAD, and its Berry phases (12 atoms): 63 s on 8 vCPUs (AMD EPYC).", "PBEsol single points in our DFT code, with a search for lower electronic states, 2 runs (168 to 169 atoms): 190 to 592 s each on 16 vCPUs (Intel Xeon).", "LDA relaxation of the unit cell in our DFT code, with starts or steps proposed by the learned potential PET-MAD, and its Berry phases (12 atoms): 55 s on 8 vCPUs (AMD EPYC).", "LDA single points in our DFT code, with a search for lower electronic states, 2 runs (168 to 169 atoms): 209 to 351 s each on 16 vCPUs (AMD EPYC).", "HSE06 relaxation of the unit cell in our DFT code, with starts or steps proposed by the learned potential PET-MAD (12 atoms): 63 s on 8 vCPUs (AMD EPYC).", "HSE06 single points in our DFT code, with a search for lower electronic states (168 atoms): 111 s on one H100.", "HSE06 single points in our DFT code, with a search for lower electronic states (169 atoms): 12,957 s on 16 vCPUs (AMD EPYC)."]}